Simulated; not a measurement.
{"formula": "ZrH", "space_group": "P4_2/mmc", "property": "relaxed structure and formation energy", "method": {"name": "r²SCAN", "program": "our DFT code", "known_error": "On compounds other than oxides and halides in our tests, it missed measured formation enthalpies by 0.06 eV per atom and volumes by 1.6% on average. Its competing phases and elements may have used any of our builds. Put on one zero, their energies agreed within 0.13 meV per atom in nine of ten, but about one magnetic run in fifty ended in another state."}, "notes": ["A learned potential took the relaxation's first steps, and DFT finished it. No distortion of lower symmetry was looked for, except any that an order of spins or orbitals brings, so the crystal may be unstable against one.", "The hull is built from a list of measured and predicted phases of these elements, in the same method. Most of those were relaxed by a learned potential and then loosely by DFT, which in a few left the potential's cell as it was.", "In our tests the cohesive energies of 22 transition metals missed by 0.4 eV per atom on average, and a compound carries its elements' errors in proportion.", "The states at the Fermi level are averaged over about 0.1 eV.", "The formation energy leaves out zero-point energy, which matters with so much hydrogen.", "The formation energy is relative to ω-Zr (lower in r²SCAN than its usual form) and H₂ molecules."], "values": {"formation_energy_eV_per_atom": -0.487, "energy_above_hull_meV_per_atom": 0, "cohesive_energy_eV_per_atom": 4.5, "band_gap_eV": 0.0, "states_at_fermi_level_per_eV_per_atom": 0.43, "unenhanced_sommerfeld_coefficient_mJ_per_K2_per_mol_of_atoms": 1.02, "density_g_per_cm3": 5.84, "volume_Å3_per_atom": 13.11, "magnetic_order": "none", "dimensions_of_bonding": 3, "is_polar": false, "nearest_neighbours_Å": {"Zr–H": 2.04}, "neighbours": {"Zr": "4 H at 2.04 Å and 12 Zr (4 at 3.25 and 8 at 3.38 Å)", "H": "4 Zr at 2.04 Å"}, "lowest_mixture_of_other_formulas": [{"formula": "Zr2H3", "space_group": "P4_2/nnm", "share_of_atoms": 0.833, "formation_energy_eV_per_atom": -0.571, "structure_is_from": "OQMD"}, {"formula": "Zr", "share_of_atoms": 0.167}], "energy_above_that_mixture_meV_per_atom": -11}, "measured": ["Measured at an unlisted temperature: a = 3.243 Å and c = 4.948 Å (Advances in Chemistry Series 39, 87, 1963; COD 1540981). That crystal had deuterium in place of hydrogen. The relaxed volume is 0.8% larger.", "Measured: volume 13.01 Å³/atom (diffraction)."], "structure": {"cell": {"a": 3.247, "c": 4.973}, "sites": [["Zr", "2c", 0, 0.5, 0], ["H", "2e", 0, 0, 0.25]], "relaxed_in": "r²SCAN", "before_relaxation": {"source": "a measured one, of the deuterated compound, from the Crystallography Open Database", "space_group": "P4_2/mmc", "cell": {"a": 3.243, "c": 4.948}, "sites": [["Zr", "2c", 0, 0.5, 0], ["H", "2e", 0, 0, 0.25]]}}, "repeats": [{"of": "relaxation and ground state", "report": ["VASP relaxed ZrH again in r²SCAN, from our DFT code's structure but with its own starting spins, with VASP's own PAW files and energies of the elements. Our DFT code's values are in brackets.", "It has space group P4_2/mmc, with a = 3.245 Å (3.247 Å), c = 4.977 Å (4.973 Å).", "Formation energy: −0.490 eV per atom (−0.487).", "Volume: 13.10 Å³ per atom (13.11).", "Gap: 0.00 eV (0.00)."], "run_times": {"this_calculation": ["The learned potential PET-OMat, finite-difference Hessian to precondition DFT's relaxation, 2 runs (4 atoms): 6 to 8 s each on 4 vCPUs (AMD EPYC)."]}}], "notes_on_the_results": {"notes": ["Through its 4 H, Zr shares edges with 2 Zr, and corners with 8 Zr (Zr–H–Zr 112°).", "Learned potentials relaxed some other structures of this formula and put them higher, and DFT didn't calculate them. The nearest is in space group F-43m, and is estimated to lie about 80 meV per atom higher.", "The relaxed crystal is itself among the listed phases, one from the Materials Project, and the Materials Project or the COD lists a sample in its space group.", "No lower state came from starting with parallel or opposed spins. The first, coarse run had moments, which died in the relaxation."]}, "run_times": {"relaxation_and_ground_state": ["Our DFT code, r²SCAN single point, 12 runs: from 5 s (4 atoms, 150 k-points, spin-polarised) to 10 s (8 atoms, 324 k-points, spin-polarised, light settings) on 4 vCPUs (AMD EPYC), summing to 81 s.", "Our DFT code, r²SCAN single point (8 atoms, 384 k-points, spin-polarised, light settings): 6 s on 16 vCPUs (AMD EPYC).", "Our DFT code, r²SCAN relaxation (4 atoms, 640 k-points, spin-polarised, 5 steps): 10 s on 4 vCPUs (AMD EPYC).", "Our DFT code, r²SCAN relaxation (4 atoms, 4,046 k-points, 6 steps): 8 s on 16 vCPUs (AMD EPYC).", "Our DFT code, r²SCAN single point with band energies (4 atoms, 810 k-points, bands at 343 k-points): 7 s on 4 vCPUs (AMD EPYC).", "Together these used 10 vCPU-minutes."]}}